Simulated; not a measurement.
{"step": "Si2H6* + Cl* → SiH3SiH2* + HCl*", "covered_by": "Cl*, 8 in the cell, or 6.9 a nm²", "face": "NiSi(111)", "about": "Part of a network of reactions for the thermal atomic layer deposition of NiSi on itself. The slab was cut from the crystal at rev-vdW-DF2's lattice (a = 5.156, b = 3.364, c = 5.600 Å), and is 8.2 Å thick, with its lowest 57% of atoms held and Ni and Si outermost. In rev-vdW-DF2 it had the lowest surface energy, by only 1 to 3%, of 39 endings of 9 low-index faces that aren't polar, each in its smallest cell, at chemical potentials midway between those of the film's equilibria with its two neighbouring solids. In rev-vdW-DF2's tests of this slab with Cl, CO and an adatom, a finer k-mesh than the energies' moved an energy of adsorption by up to 0.01 eV (0.8%), a wider cell (where the site was the same) by 0.009 eV (0.7%), and more held layers by 0.03 eV (2.3%), where the percentages are of those energies' mean size.", "method": "Plane-wave PAW DFT in our DFT code. rev-vdW-DF2 made the structures and vibrations, from starts that learned potentials proposed, and r²SCAN+rVV10, optB88-vdW and RPBE are single points on those structures. optB88-vdW is close kin to rev-vdW-DF2, so their agreement shows little. RPBE has no dispersion, so it binds large fragments too weakly, to the slab and to each other. A star marks what is adsorbed. Energies are electronic, with no zero-point energy unless they say so. PET-MAD ran with D3 dispersion. The slab is Ni42Si48, with its lowest 51 atoms held, in a cell of 1.16 nm² by 27.5 Å, with a dipole correction. Its k-mesh is 2×2 shifted for structures and 3×3 shifted for energies, which are extrapolated from a Gaussian smearing of 0.2 eV. Each energy had a search for lower electronic states. rev-vdW-DF2's also tested for a magnet, and the other methods have spin only where it found one. In a bond or a structure the slab's atoms are marked (s) and the layer's (l), and z is from the slab's highest atom under the layer alone. Atoms count as bonded within 1.22 times the sum of their covalent radii plus 0.1 Å, and hollows of different stacking aren't told apart. Wavenumbers are with the slab held still, so by the reduced mass the stretch of a bond to one of its atoms is too low, by up to about half where that atom is much the lighter. The layer is held still too, so the stretch of a heavy atom's bond to one of its light atoms can be several times too low. The layer's copies are spectators, and whatever the equation names is added to them. Every structure has that same count, which stay whole on the slab but are arranged anew, and its energy is taken against the layer alone, as its own search arranged it, which needn't be the lowest way. What is added can squeeze the spectators into the rest of a small cell, which can cost more than on a wide face at this coverage. Only a metal atom that is added, bare or in a complex, may bond to spectators, and not if one of its ligands is their like. Any other bond to one counts as another species, and so as another step. Whether such a layer would form, or last at a process's temperature, isn't tested here. Each reactant and product is at its lowest found, in a cell of its own with the whole layer. But Si2H6* was sought by landing the free molecule, so a lower form may lie behind a barrier. A path may pass through such a form, and the values still count from the given one.", "the_layer_alone_in_rev-vdW-DF2": {"copies_by_their_bonds": {"Cl to 1 Si": 6, "Cl to 1 Ni and 1 Si": 2}}, "search": "The learned potential PET-MAD began 18 scans and 40 guesses with the bonds half made, tried tops in 112 further arrangements of the spectators, and refined the lowest. DFT tried 1 of its lowest paths, and a lower one may exist. Moves between sites, of the spectators too, are taken to be faster than the step.", "known_errors": ["Against 15 barriers of small molecules on Ru, Rh, Ir and NiAl, derived from measurements (three are those of functionals that match molecular beams, one of them RPBE), the mean absolute error was 0.41 eV (46% of the mean size) in rev-vdW-DF2, 0.50 (55%) in r²SCAN+rVV10, 0.35 (39%) in optB88-vdW and 0.16 (18%) in RPBE. On average rev-vdW-DF2 put the 7 from the gas 0.56 eV (77%) too low, the 5 splittings on the surface 0.29 eV (31%) too low and the 3 recombinations 0.28 eV (22%) too high. In rev-vdW-DF2, 29 differences between them of over 0.2 eV (0.87 on average) were 58% off, and 86% had the right sign. So rev-vdW-DF2 missed our pass mark (0.2 eV and 25%, with differences under 50% off and 85% right in sign). RPBE met it. Trends between faces are barely tested. No measured case had a halogen, a precursor or a large ligand, or was on Mo or a silicide.", "That check is of clean faces. Among spectators only two values were checked, water's binding among O on Ru and CO's barrier to burning among O on Rh (with 0.44 of a layer, against the measured 0.5), and the mean absolute error was 0.18 eV (20% of the mean size) in rev-vdW-DF2, 0.33 (37%) in r²SCAN+rVV10, 0.18 (21%) in optB88-vdW and 0.27 (30%) in RPBE. These are too few for a pass.", "A lower arrangement may exist. A fragment that is no step's reactant has seldom had such a start.", "Of 161 random states and tops on covered faces, a search twice as long from another seed found one lower by over 0.1 eV for 29 (18%), by 1.12 eV at most, and only a higher one for 25. It found one for 1 of the 2 that had none.", "In 14 random cases with no spin in the narrower cells, VASP's r²SCAN+rVV10 gave the saddles' heights over their two ends within 0.008 eV of this program's on average (1.0% of their mean size), and 0.04 eV at worst."], "outcome": "The top is a saddle that was converged on DFT's forces, with a negative curvature along its mode. DFT relaxations from its two sides gave the structures before and after it. Those could stop at 0.05 eV/Å, so either may be a shelf and no true minimum.", "top_above_the_reactants_eV": {"covered": {"rev-vdW-DF2": 1.17, "r²SCAN+rVV10": 1.1, "optB88-vdW": 1.43, "RPBE": 1.38, "range": "0.33 eV, 26% of their mean size (0.33 eV without RPBE)"}, "clean": {"rev-vdW-DF2": 1.23, "r²SCAN+rVV10": 1.41, "optB88-vdW": 1.19, "RPBE": 1.19}}, "top_above_the_products_eV": {"covered": {"rev-vdW-DF2": 1.01, "r²SCAN+rVV10": 0.92, "optB88-vdW": 1.21, "RPBE": 1.31, "range": "0.39 eV, 35% of their mean size (0.29 eV without RPBE)"}, "clean": {"rev-vdW-DF2": 0.6, "r²SCAN+rVV10": 0.59, "optB88-vdW": 0.72, "RPBE": 0.78}}, "reaction_energy_eV": {"covered": {"rev-vdW-DF2": 0.16, "r²SCAN+rVV10": 0.18, "optB88-vdW": 0.22, "RPBE": 0.07, "range": "0.15 eV, 95% of their mean size (0.06 eV without RPBE)", "signs": "agree"}, "clean": {"rev-vdW-DF2": 0.63, "r²SCAN+rVV10": 0.82, "optB88-vdW": 0.48, "RPBE": 0.41}}, "rise_of_the_top_from_the_clean_face_eV": {"rev-vdW-DF2": 0.76, "r²SCAN+rVV10": 0.65, "optB88-vdW": 0.9, "RPBE": 1.44, "range": "0.79 eV, 84% of their mean size (0.25 eV without RPBE)", "signs": "agree"}, "rates": {"about": "By transition-state theory, at kT/h over the highest in free energy of the top and the two sides, with no tunnelling, diffusion or count of equivalent paths. Where two fragments meet, a constant is per site, and is to be multiplied by both coverages. The adsorbate's atoms vibrate harmonically on a rigid slab, with imaginary modes and those under 50 cm⁻¹ raised to that, which understates the entropy of what is loosely bound. They leave out the layer's own vibrations and the entropy of its arrangements.", "°C": [200, 300, 400], "forward": {"rev-vdW-DF2_zero_point_change_to_the_top_eV": -0.12, "rev-vdW-DF2_prefactor_over_the_top_at_300_°C_per_s": "1.0e+12", "log10_rate_constant_per_s": {"rev-vdW-DF2": [0.8, 2.8, 4.2], "r²SCAN+rVV10": [1.5, 3.4, 4.7], "optB88-vdW": [-2.0, 0.5, 2.2], "RPBE": [-1.4, 1.0, 2.6], "range": [3.5, 2.9, 2.5], "range_without_RPBE": [3.5, 2.9, 2.5]}}, "backward": {"rev-vdW-DF2_zero_point_change_to_the_top_eV": -0.1, "rev-vdW-DF2_prefactor_over_the_top_at_300_°C_per_s": "2.0e+11", "log10_rate_constant_per_s": {"rev-vdW-DF2": [1.6, 3.3, 4.4], "r²SCAN+rVV10": [2.5, 4.0, 5.1], "optB88-vdW": [-0.6, 1.5, 2.9], "RPBE": [-1.6, 0.6, 2.2], "range": [4.1, 3.4, 2.9], "range_without_RPBE": [3.1, 2.5, 2.2]}}}, "in_rev-vdW-DF2": {"apart": {"Si2H6*": "Si to 1 Ni; H to 1 Ni", "Cl*": "Cl to 1 Si", "HCl*": "it lies clear of the slab", "SiH3SiH2*": "Si to 1 Ni and 1 Si; H to 1 Ni"}, "along_the_path": {"before": {"eV_against_the_top_on_the_structures_mesh": -0.78, "parting_Si5–H8_Å": 1.67, "forming_H8–Cl9_Å": 2.68, "bonded": "Si to 2 Ni and 1 Si; H to 1 Si; H to 1 Ni (×2); Cl to 1 Si"}, "top": {"eV_against_the_top_on_the_structures_mesh": 0.0, "parting_Si5–H8_Å": 1.97, "forming_H8–Cl9_Å": 1.57, "bonded": "Si to 2 Ni and 1 Si; H to 1 Si; H to 1 Ni; Cl to 1 Si"}, "after": {"eV_against_the_top_on_the_structures_mesh": -0.64, "parting_Si5–H8_Å": 4.58, "forming_H8–Cl9_Å": 1.3, "bonded": "Si to 2 Ni and 1 Si; H to 1 Si; H to 1 Ni"}}, "at_the_top": {"bonds_to_the_slab_Å": {"Si5–Ni(s)": [2.23, 2.4], "Si5–Si(s)": [2.53], "H6–Si(s)": [1.7], "H7–Ni(s)": [1.6], "Cl9–Si(s)": [2.64]}, "own_bonds_Å": {"Si1–H2": 1.49, "Si1–H3": 1.49, "Si1–H4": 1.49, "Si1–Si5": 2.36, "Si5–H6": 1.67, "Si5–H7": 1.64, "H8–Cl9": 1.57}, "bader_charge_e": -0.2, "bader_charges_e": {"Si1": 2.26, "H2": -0.62, "H3": -0.63, "H4": -0.62, "Si5": 0.89, "H6": -0.67, "H7": -0.48, "H8": 0.12, "Cl9": -0.44}, "work_function_eV": {"the_layer_alone": 5.57, "with_it": 5.13}, "wavenumbers_cm-1": "768i 67 81 115 136 167 170 205 234 278 456 482 503 506 743 756 815 878 903 906 1108 1318 1460 1506 2167 2189 2196", "to_the_nearest_spectators_Å": ["Cl9–Cl(l) 3.05", "Si5–Cl(l) 3.10", "Cl9–Cl(l) 3.24"], "structure_Å": "Si1 0.00 0.00 3.74; H2 1.44 -0.09 4.10; H3 -0.73 -1.23 4.14; H4 -0.63 1.23 4.30; Si5 -0.13 0.15 1.39; H6 1.50 0.06 1.03; H7 -0.40 -1.40 0.93; H8 0.23 2.08 1.43; Cl9 1.45 2.76 2.16; Ni(s) -0.99 -1.03 -0.52; Si(s) 1.38 0.55 -0.60; Ni(s) -0.57 1.59 -0.25; Si(s) 1.42 3.11 -0.46; Cl(l) 4.28 3.89 2.04; Cl(l) -3.11 0.68 2.07; Cl(l) -1.53 4.04 2.07"}}, "notes": ["Si2H6* is bound differently on the clean face (Si to 2 Ni and 1 Si; H to 1 Ni (×2)), so the two faces' values are of unlike states."], "doubts": ["Some of these results are doubtful; see the notes after them."], "notes_on_the_results": {"doubts": ["In rev-vdW-DF2 3 of 5 starts of Si2H6* on the clean face didn't stay as they were. The lowest of those became SiH3SiH2* + H*, 0.91 eV below the given state, which may be short-lived.", "The top, with the layer, moves an atom of the slab by about 1.13 Å, so it doesn't simply lie on the face as that was cut."]}, "run_times": ["a search for a fragment's layers with the learned potential PET-MAD (106 atoms): 2,197 s on 16 vCPUs (AMD EPYC).", "anneals by molecular dynamics, and relaxations with a learned potential, and not DFT (98 atoms): 112 s on one shared H100.", "relaxations with a learned potential, and not DFT (98 atoms): 1 s on one shared H100.", "rev-vdW-DF2 relaxation of a slab in our DFT code, 5 runs (98 atoms): 70 to 99 s each on 16 vCPUs (AMD EPYC).", "rev-vdW-DF2 single point on a slab in our DFT code, with a search for lower electronic states, 4 runs (98 to 107 atoms): 77 to 470 s each on 16 vCPUs (AMD EPYC, Intel Xeon).", "a search for a fragment's poses with the learned potential PET-MAD (98 atoms): 560 s on 16 vCPUs (AMD EPYC).", "a search for a step's saddles with the learned potential PET-MAD, 2 runs (99 to 107 atoms): 2,709 to 2,731 s each on 16 vCPUs (AMD EPYC).", "a search for a fragment's poses among spectators with the learned potential PET-MAD (106 atoms): 507 s on 16 vCPUs (AMD EPYC).", "rev-vdW-DF2 search for a saddle and its ends in our DFT code, with the learned potential PET-MAD choosing the steps (107 atoms): 1,481 s on 16 vCPUs (Intel Xeon).", "r²SCAN+rVV10 single point on a slab in our DFT code, with a search for lower electronic states, 2 runs (98 to 107 atoms): 129 to 155 s each on 16 vCPUs (AMD EPYC).", "optB88-vdW single point on a slab in our DFT code, with a search for lower electronic states, 2 runs (98 to 107 atoms): 130 to 154 s each on 16 vCPUs (Intel Xeon).", "RPBE single point on a slab in our DFT code, with a search for lower electronic states, 2 runs (98 to 107 atoms): 61 to 84 s each on 16 vCPUs (AMD EPYC, Intel Xeon).", "rev-vdW-DF2 force constants of an adsorbate by finite differences in our DFT code, 2 runs (107 atoms): 488 to 750 s each on 16 vCPUs (AMD EPYC, Intel Xeon)."]}